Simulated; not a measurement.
{"formula": "K2Zn(CN)4", "space_group": "Fd-3m", "property": "the elastic constants, and the bulk, shear and Young's moduli, in a hybrid", "method": {"name": "small strains in a hybrid, starting from the crystal as relaxed in r²SCANh", "program": "dft", "run_in": "r²SCANh", "as_run": ["The DFT code strained the relaxed crystal in r²SCANh. Its stresses are corrected for a coarse k-mesh by runs of r²SCAN."], "in_general": "The crystal is strained slightly along each independent direction, in the hybrid that relaxed it and its own magnetic order. Each cell's atoms are relaxed on a coarse k-mesh, and r²SCAN's change of stress on a fine one corrects for that, except in a magnetic or correlated insulator, or where a strain nearly closes r²SCAN's gap. The moduli are Hill's means at 0 K. The DFT code relaxes the crystal and each strained cell's atoms, and gives the stresses. Our own scripts combine them and fit the constants."}, "notes": ["The DFT code strained the relaxed crystal in r²SCANh. Its stresses are corrected for a coarse k-mesh by runs of r²SCAN."], "values": {"bulk_modulus_in_GPa": 19, "shear_modulus_in_GPa": 4, "Young's_modulus_in_GPa": 12}, "structure": {"origin_choice": 2, "cell": {"a": 12.51}, "sites": [["K", "16c", 0, 0, 0], ["Zn", "8b", 0.375, 0.375, 0.375], ["C", "32e", 0.2826, 0.2826, 0.2826], ["N", "32e", 0.2292, 0.2292, 0.2292]], "relaxed_in": "r²SCANh", "starting_structure": "a calculated one from the Materials Project"}, "notes_on_the_results": {"notes": ["Elastic constants in GPa (atoms relaxed under strains of about 1%): C₁₁ = 26.8, C₁₂ = 14.9, C₄₄ = 3.6.", "A polycrystal, by Hill's mean: bulk modulus 18.9 GPa, shear modulus 4.4 GPa, Young's modulus 12.2 GPa, Poisson's ratio 0.39.", "Held at the hybrid's lattice and not its own, and with its atoms relaxed, r²SCAN gives a bulk modulus of 18.8 GPa and a shear modulus of 4.3 GPa."]}, "run_times": {"this_calculation": ["r²SCAN relaxation in a fixed cell for the elastic constants, 3 runs (22 atoms, 4×4×4 k-mesh, 4 steps): 11 to 16 s each on 16 vCPUs, summing to 41 s.", "r²SCANh relaxation in a fixed cell for the elastic constants, 2 runs (22 atoms, 2×2×2 k-mesh, 2 steps): 9 to 12 s each on 16 vCPUs (AMD EPYC).", "r²SCAN single point for the elastic constants, 4 runs (22 atoms): from 12 s (2×2×2 k-mesh) to 27 s (4×4×4 k-mesh) on 4 vCPUs (Intel Xeon), summing to 78 s.", "Together these used 22 vCPU-minutes."]}}